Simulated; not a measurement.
{"material": "amorphous Si₅₃H₃₇O₁₀ at 1.941 g/cm³", "family": "covalent amorphous films", "design": {"base": "Si", "second": "O", "second_percent": 10, "third": "H", "third_percent": 37, "fourth": null, "fourth_percent": 0, "packing": 90}, "nominal_atomic_percent": {"H": 37.0, "O": 10.0, "Si": 53.0}, "method": "One cell of this glass, which learned potentials quenched from the melt and DFT then relaxed. One cell's values scatter about the glass's. Springs hindered gas molecules from forming while it was hot, and O from bonding to C or H. The density is an input. So fast a quench leaves far more dangling bonds than a real film has, and the composition may really crystallise or unmix. VASP then calculated the cells in r²SCAN+rVV10 at one k-point, without spin. A cell counts as relaxed if no force is over 0.15 eV/Å. A learned potential proposes how the ions follow a strain or a field, and directions in which it slides are pinned. That can leave one cell's modulus a fifth too high. The moduli are Voigt's averages, an upper bound. Neighbours are counted within 0.4 Å of the sum of their covalent radii but not across four-membered rings, and their means are over the atoms other than hydrogen. The mean bond length averages each kind of bond's median, and leaves out bonds to hydrogen. The formation energy is from the elements' crystals and molecules, whose runs had their own cutoff and k-meshes, with no correction. The electrons' responses are plain r²SCAN's. The spectrum is of independent electrons on a finer mesh, with the empty bands raised by HSE06's shift. The index is at 633 nm, from ε∞ in a finite field, with that spectrum's dispersion. A defect's absorption can pull a cell's index below √ε∞.", "check_against_measurements": {"summary": "Against measurements on deposited films, at their measured densities, this method's mean error, and its root-mean-square error in a change, were: Young's modulus 15% high and 31% (9 cases, and 4 with no value); index 31% high and 76% (10 cases, and 7 with no value); dielectric constant κ 4% low and 23% (13 cases, and 1 with no value). Over amorphous materials of all sorts, they were 1% high and 2% for 50 bond lengths, and 1% high and 13% for 53 coordination numbers. The index did no better than predicting no change. No formation energy or thermal conductivity was compared.", "properties": {"Young's modulus": {"bar": "missed, with an error in a change of 31%, against a bar of 22% and 143% for predicting no change", "least_change_taken_as_resolved": "37%"}, "dielectric constant κ": {"bar": "missed, with an error in a change of 23%, against a bar of 15% and 40% for predicting no change", "least_change_taken_as_resolved": "27%"}, "mean bond length": {"bar": "missed, with an error in a change of 2.7% among films, against a bar of 2% and 22% for predicting no change", "least_change_taken_as_resolved": "4%"}, "mean coordination number": {"bar": "missed, with an error in a change of 13% (15% among films), against a bar of 10% and 69% for predicting no change", "least_change_taken_as_resolved": "17%"}}, "failed": {"refractive index": "an error in a change of 76%, against a bar of 3.5% and 18% for predicting no change"}}, "atoms_in_the_cell": {"H": 50, "O": 13, "Si": 71}, "density_g_per_cm3": 1.941, "youngs_modulus_gpa": 52.357, "mean_coordination": 3.69, "mean_bond_length_angstrom": 2.197, "formation_energy_ev_per_atom": -0.248, "pressure_gpa": 2.062, "bulk_modulus_gpa": 41.633, "shear_modulus_gpa": 20.287, "hse06_gap_between_levels_at_gamma_ev": 0.526, "failures": ["It gave no response to a field. Its ε∞ was very uneven or far too large, as a level in the gap can make it, and is left out."], "structure_from_the_learned_potential": {"cubic_cell_side_angstrom": 12.444, "positions_angstrom": {"H": [[4.167, 4.725, 11.349], [12.203, 7.122, 12.089], [3.288, 2.036, 9.419], [1.012, 8.078, 7.774], [5.535, 5.318, 2.825], [2.168, 9.703, 12.258], [9.502, 6.938, 8.868], [4.373, 5.943, 9.352], [3.323, 5.567, 1.908], [3.913, 11.587, 12.081], [5.736, 4.152, 9.775], [9.635, 4.544, 8.574], [7.414, 9.011, 8.15], [3.083, 3.509, 0.68], [4.424, 7.521, 0.688], [5.517, 12.098, 6.157], [0.659, 10.684, 7.597], [0.204, 0.683, 10.188], [7.315, 3.353, 9.067], [0.575, 5.467, 8.257], [2.003, 2.71, 11.305], [10.25, 11.507, 2.94], [6.272, 6.075, 5.179], [12.232, 0.099, 5.431], [4.048, 11.444, 2.401], [10.721, 7.715, 7.386], [12.12, 6.795, 6.486], [3.603, 1.013, 4.31], [9.915, 5.631, 12.111], [0.826, 9.465, 9.747], [4.51, 8.003, 10.816], [0.972, 5.134, 3.391], [4.517, 2.218, 6.055], [3.002, 10.099, 1.62], [2.422, 5.585, 12.077], [11.215, 12.13, 11.71], [1.958, 9.631, 5.824], [0.651, 10.869, 11.022], [11.856, 3.223, 4.228], [12.183, 4.194, 0.075], [11.91, 5.762, 1.677], [1.629, 7.194, 0.881], [1.572, 0.727, 8.349], [3.421, 12.401, 7.3], [3.613, 2.581, 2.479], [2.41, 4.518, 9.766], [11.292, 10.173, 11.076], [10.079, 12.173, 0.963], [3.467, 11.35, 5.067], [11.72, 6.499, 4.309]], "O": [[0.66, 4.572, 5.892], [1.224, 7.015, 10.067], [2.502, 3.325, 4.55], [1.718, 7.006, 5.005], [4.622, 10.18, 7.517], [5.525, 7.872, 8.312], [6.905, 6.312, 9.865], [2.171, 2.856, 7.14], [3.095, 8.698, 9.073], [3.523, 7.86, 6.67], [6.038, 5.354, 7.575], [4.303, 6.938, 4.391], [3.208, 5.222, 6.199]], "Si": [[9.847, 8.29, 1.186], [4.776, 11.813, 7.411], [5.679, 6.322, 8.811], [5.325, 7.993, 12.048], [8.34, 10.022, 7.594], [8.657, 4.138, 5.695], [11.914, 9.397, 1.367], [3.209, 6.734, 5.576], [6.666, 4.455, 2.394], [2.821, 9.249, 2.799], [0.443, 11.761, 4.18], [8.852, 11.403, 9.488], [10.338, 9.014, 6.82], [8.091, 9.811, 1.267], [9.055, 7.269, 3.221], [1.0, 10.605, 12.427], [7.562, 1.98, 8.566], [8.864, 0.265, 5.311], [6.168, 10.068, 4.04], [10.44, 2.523, 11.038], [8.044, 10.526, 5.322], [11.274, 2.07, 7.708], [3.661, 0.592, 12.37], [8.756, 4.869, 3.436], [6.942, 4.376, 0.067], [9.285, 6.974, 11.867], [9.614, 2.99, 2.268], [2.821, 2.034, 3.589], [5.547, 0.997, 1.354], [6.967, 11.678, 10.846], [8.715, 2.844, 0.085], [4.809, 8.253, 3.509], [5.487, 11.261, 2.104], [11.919, 4.325, 10.915], [10.919, 0.184, 6.48], [1.514, 8.329, 9.135], [11.619, 10.706, 7.711], [9.799, 9.071, 4.589], [0.907, 1.047, 2.73], [7.055, 6.495, 11.516], [1.1, 7.929, 2.057], [1.145, 2.142, 8.26], [5.858, 0.452, 9.218], [9.645, 1.226, 9.237], [10.627, 10.0, 9.77], [2.508, 4.848, 0.906], [5.218, 3.716, 11.085], [5.737, 2.769, 5.4], [6.511, 4.923, 6.07], [0.329, 4.547, 1.642], [8.702, 12.08, 1.526], [2.163, 3.972, 5.979], [10.326, 4.19, 7.302], [10.251, 7.69, 9.891], [4.202, 8.68, 7.888], [11.841, 2.79, 2.805], [6.158, 10.129, 0.04], [6.306, 2.271, 3.154], [1.397, 0.393, 0.576], [12.23, 5.434, 7.001], [2.303, 10.517, 4.697], [4.318, 1.68, 10.434], [12.161, 6.644, 10.682], [7.728, 2.029, 6.274], [12.061, 0.893, 11.55], [6.991, 8.246, 2.653], [1.459, 3.451, 10.143], [0.673, 6.564, 3.823], [11.219, 10.442, 3.323], [8.462, 1.209, 3.227], [7.454, 0.861, 0.012]]}}, "structure_relaxed_by_dft": {"cubic_cell_side_angstrom": 12.444, "positions_angstrom": {"H": [[4.164, 4.77, 11.395], [12.184, 7.139, 12.022], [3.275, 2.11, 9.461], [1.007, 8.167, 7.7], [5.531, 5.302, 2.83], [2.19, 9.752, 12.305], [9.412, 6.942, 8.844], [4.382, 5.97, 9.292], [3.314, 5.564, 1.872], [3.91, 11.606, 12.028], [5.742, 4.196, 9.795], [9.636, 4.565, 8.619], [7.507, 8.999, 8.283], [3.023, 3.498, 0.643], [4.491, 7.522, 0.752], [5.517, 12.159, 6.163], [0.636, 10.831, 7.678], [0.146, 0.687, 10.156], [7.257, 3.384, 9.057], [0.619, 5.33, 8.267], [1.94, 2.679, 11.296], [10.377, 11.621, 3.103], [6.555, 6.244, 5.157], [12.27, 12.423, 5.475], [3.953, 11.403, 2.36], [10.782, 7.777, 7.447], [12.158, 6.792, 6.605], [3.596, 1.052, 4.326], [9.893, 5.61, 12.121], [0.773, 9.484, 9.732], [4.435, 8.015, 10.884], [0.895, 5.113, 3.331], [4.464, 2.429, 5.998], [3.336, 9.703, 1.454], [2.359, 5.598, 12.05], [11.144, 12.132, 11.714], [2.116, 9.579, 5.653], [0.58, 10.832, 11.031], [11.836, 3.194, 4.228], [12.185, 4.156, 0.058], [11.824, 5.729, 1.672], [1.48, 7.147, 0.862], [1.531, 0.696, 8.406], [3.378, 12.437, 7.252], [3.643, 2.638, 2.493], [2.412, 4.492, 9.75], [11.206, 10.082, 11.162], [10.17, 12.258, 1.062], [3.687, 11.248, 4.902], [11.727, 6.501, 4.382]], "O": [[0.601, 4.558, 5.864], [1.163, 7.024, 9.961], [2.431, 3.341, 4.506], [1.76, 6.927, 4.979], [4.568, 10.209, 7.455], [5.518, 7.963, 8.357], [6.91, 6.349, 9.855], [2.067, 2.763, 7.075], [3.058, 8.755, 9.06], [3.517, 7.792, 6.721], [6.072, 5.49, 7.504], [4.376, 6.761, 4.513], [3.139, 5.151, 6.282]], "Si": [[9.896, 8.304, 1.189], [4.732, 11.845, 7.388], [5.692, 6.394, 8.785], [5.328, 8.015, 12.071], [8.36, 10.026, 7.629], [8.681, 4.085, 5.706], [11.928, 9.458, 1.414], [3.216, 6.651, 5.641], [6.692, 4.48, 2.397], [2.98, 9.041, 2.714], [0.638, 11.747, 4.211], [8.858, 11.454, 9.494], [10.402, 9.071, 6.852], [8.133, 9.811, 1.216], [9.13, 7.297, 3.224], [0.991, 10.622, 12.432], [7.509, 2.008, 8.565], [8.763, 0.222, 5.359], [6.117, 9.945, 4.06], [10.395, 2.546, 11.058], [7.992, 10.456, 5.334], [11.215, 2.053, 7.676], [3.659, 0.601, 12.373], [8.794, 4.88, 3.453], [6.948, 4.416, 0.071], [9.296, 6.98, 11.882], [9.603, 2.958, 2.3], [2.813, 2.05, 3.561], [5.557, 0.95, 1.386], [6.953, 11.705, 10.835], [8.696, 2.86, 0.119], [4.88, 8.006, 3.531], [5.419, 11.195, 2.128], [11.912, 4.328, 10.928], [10.829, 0.15, 6.46], [1.475, 8.375, 9.083], [11.589, 10.798, 7.78], [9.851, 9.099, 4.618], [0.935, 1.002, 2.698], [7.058, 6.531, 11.506], [1.092, 7.93, 2.062], [1.077, 2.097, 8.243], [5.812, 0.469, 9.222], [9.626, 1.282, 9.219], [10.59, 10.002, 9.823], [2.472, 4.852, 0.879], [5.215, 3.764, 11.104], [5.712, 2.909, 5.346], [6.601, 5.043, 6.025], [0.305, 4.558, 1.686], [8.763, 12.069, 1.524], [2.095, 3.924, 5.96], [10.306, 4.188, 7.336], [10.186, 7.687, 9.858], [4.175, 8.715, 7.883], [11.839, 2.732, 2.807], [6.185, 10.15, 0.039], [6.319, 2.294, 3.134], [1.378, 0.418, 0.528], [12.23, 5.394, 7.034], [2.497, 10.454, 4.511], [4.316, 1.732, 10.458], [12.126, 6.653, 10.617], [7.641, 2.029, 6.271], [12.001, 0.886, 11.52], [7.065, 8.242, 2.629], [1.443, 3.43, 10.118], [0.656, 6.559, 3.837], [11.312, 10.497, 3.406], [8.448, 1.171, 3.252], [7.466, 0.85, 0.034]]}}, "run_times": ["melt and quenches on learned NEPs in LAMMPS, and an anneal on PET-MAD-S 1.6, 6 runs (134 to 136 atoms): 7,243 to 13,864 s each on 4 vCPUs (AMD EPYC).", "r²SCAN+rVV10 relaxation in VASP, 6 runs (134 to 136 atoms): 436 to 3,044 s each on 16 vCPUs (AMD EPYC, Intel Xeon).", "r²SCAN response to a field in VASP, with no result: 148 s on 16 vCPUs (AMD EPYC).", "r²SCAN+rVV10 elastic constants in VASP, 6 runs (134 to 136 atoms): 1,384 to 2,061 s each on 16 vCPUs (AMD EPYC, Intel Xeon).", "HSE06 levels in VASP, 4 runs (134 to 136 atoms): 183 to 653 s each on 16 vCPUs (AMD EPYC).", "r²SCAN optical spectrum in VASP, 4 runs (134 to 136 atoms): 710 to 1,501 s each on 16 vCPUs (AMD EPYC).", "r²SCAN response to a field in VASP, 3 runs (134 to 136 atoms): 1,586 to 4,143 s each on 16 vCPUs (AMD EPYC).", "r²SCAN+rVV10 force constants in VASP, 3 runs (134 to 136 atoms): 741 to 1,419 s each on 16 vCPUs (AMD EPYC)."]}